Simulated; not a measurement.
{"formula": "Ca6Ge2NS", "space_group": "P2_1/c", "property": "orbital make-up of the electronic states", "method": {"name": "r²SCAN+rVV10, with Löwdin's projections of the states", "program": "our DFT code", "known_error": "In our tests on 61 crystals, our DFT code and VASP agreed within 0.05 eV on a centre and 1 point on a share nine times in ten, but another choice of orbitals often changes a share by 10 to 60% of itself, and typically moves a centre by 0.1 eV, or by 0.3 for an early metal's d and 0.7 for a metal's p."}, "notes": ["Our DFT code projects the states on free atoms' orbitals, made orthogonal by Löwdin's method, and our own script averages over energy, so counts and shares are approximate.", "A shell's centre is the mean energy of the middle 80% of its filled states, over all its element's atoms, and its marks are the means around their 10% and 90% points. Its count includes its share of the bonds, so a formally empty shell has one too.", "What a shell has below the lowest energy that is counted, as in the 2s bands of N, O and F, is left out, so its count can be short.", "Energies are from the Fermi level, and states are counted down to −12 eV, or −17 for Ge 4s. A shell may have gaps between its marks, so its centre is a mean and needn't be a level. Weight in a distant band can pull a mark far out, and the centre too.", "Densities of states are of both spins, and are converged to about 5%, except beside narrow peaks and in dips. Those at the Fermi level are averaged over about 0.1 eV, so beside a steep edge they take in its tail.", "The rest of the states lies in shells that aren't named, such as most elements' outer s, or in no orbital, as between the atoms. Most metals' empty p shells aren't projected on, so their neighbours' counts and shares take in part of that weight.", "The empty d shell of Ca is projected on for the shares, and not for the counts.", "The d shell of Ca is wide enough to take in part of the neighbours' states, so its weight at the Fermi level can be too high."], "caution": "The crystal's structure or ground state is in some doubt; see the notes after the results.", "values": {"filled_shells": {"Ge 4s": {"electrons_per_atom": 1.7, "centre_eV": -7.15, "lower_mark_eV": -7.4, "upper_mark_eV": -6.2}, "Ge 4p": {"electrons_per_atom": 4.2, "centre_eV": -0.69, "lower_mark_eV": -1.8, "upper_mark_eV": -0.1}, "N 2p": {"electrons_per_atom": 4.9, "centre_eV": -1.82, "lower_mark_eV": -2.2, "upper_mark_eV": -0.9}, "S 3p": {"electrons_per_atom": 5.4, "centre_eV": -3.59, "lower_mark_eV": -3.8, "upper_mark_eV": -2.2}}, "states_at_the_fermi_level_per_eV_per_atom": 0.5, "mean_states_per_eV_per_atom_in_ranges_from_the_fermi_level": {"−1.5 to 0 eV": 0.71, "−0.3 to 0 eV": 0.83, "0 to 0.3 eV": 0.32, "0 to 1.5 eV": 0.067}, "shares_at_the_fermi_level_percent": {"Ge 4p": 63, "Ca 3d": 29, "N 2p": 2, "S 3p": 2, "the rest": 4}, "states_at_the_fermi_level_per_eV_per_atom_of_its_element": {"Ca 3d": 0.25, "Ge 4s": 0.005, "Ge 4p": 1.58, "N 2p": 0.098, "S 3p": 0.082}}, "structure": {"cell": {"a": 6.916, "b": 7.136, "c": 12.158, "beta": 124.66}, "sites": [["Ca", "4e", 0.1408, 0.2161, 0.4598], ["Ca", "4e", 0.2449, 0.6838, 0.4596], ["Ca", "4e", 0.3113, 0.0226, 0.2335], ["Ge", "4e", 0.2364, 0.0518, 0.7493], ["N", "2a", 0, 0, 0], ["S", "2d", 0.5, 0, 0.5]], "relaxed_in": "r²SCAN+rVV10", "starting_structure": "a calculated one from the Alexandria database"}, "ground_state": {"method": "r²SCAN+rVV10", "program": "our DFT code", "energy_above_hull_meV_per_atom": 55, "magnetic_order": "ferromagnetic", "kind_of_order_is_decided_in_this_method": false}, "notes_on_the_results": {"notes": ["Within 1.5 eV of the Fermi level the density of states, per eV and atom and averaged over about 0.1 eV, is highest (1.00) at −0.80 eV. It stays above half of that from −1.13 to +0.03 eV. Unaveraged, it is under 0.002, as in a gap or a very light band, from about +0.48 to +1.48 eV.", "The remaining notes are on the crystal's structure and ground state.", "The magnetic order is undecided, since the lowest states are too close to rank with confidence. DFT often gives a metal weak moments that the real one lacks, so this one's may not be real."]}, "run_times": {"this_property": ["Our DFT code, r²SCAN+rVV10 single point with density of states, 2 runs (20 atoms, 100 k-points, 630-point k-mesh for the density of states, spin-polarised): 4.2 to 6.8 min each on 16 vCPUs (Intel Xeon).", "Of these, the runs added for the analysis of the shells (methods run: r²SCAN+rVV10) used 1.8 vCPU-hours.", "Of these, the runs added for the analysis of the Fermi level (methods run: r²SCAN+rVV10) used 68 vCPU-minutes.", "A calculation may also rest on runs that weren't added for it."]}}